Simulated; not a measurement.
{"formula": "Sr(OH)2·H2O", "space_group": "Pmc2_1", "property": "large polarons", "method": {"name": "r²SCAN+rVV10, by Fröhlich's model and Feynman's solution of it, from the band masses, the Born charges and the vibrations at Γ, with the response to a field in r²SCAN", "program": "dft", "known_error": "In our tests on six simple semiconductors and halides, the electrons' coupling lay within 20% of the value that follows from measurements in five (listed by Devreese, arXiv:cond-mat/0004497) and was half of it in CuCl (whose measured phonon we took from memory), and holes, edges of d or f bands and compounds of Pb, Bi or Po weren't tested."}, "notes": ["Masses are in electron masses, at the polar phonons' energy from each band edge, and α is the Fröhlich coupling. The model leaves out short-range forces, which can trap a carrier whatever its α.", "Here k is in the reciprocal vectors of the cell that is given.", "The remaining notes are on the crystal's structure and ground state.", "The gap in r²SCAN+rVV10 is typically 20 to 30% too narrow, by our tests."], "caution": "The crystal's structure or ground state is in some doubt; see the notes after the results.", "structure": {"cell": {"a": 3.646, "b": 6.117, "c": 6.578}, "sites": [["Sr", "2a", 0, 0.1317, 0], ["O", "2a", 0, 0.2837, 0.3767], ["O", "2b", 0.5, 0.0632, 0.7162], ["O", "2b", 0.5, 0.4426, 0.011], ["H", "2b", 0.5, 0.2029, 0.648], ["H", "2b", 0.5, 0.4696, 0.1556], ["H", "4c", 0.2091, 0.3766, 0.4245]], "relaxed_in": "r²SCAN+rVV10", "starting_structure": "a calculated one from the Materials Project"}, "values": {"electron_frohlich_coupling": 2.77, "electron_polaron_binding_meV": 167, "electron_polaron_mass_m_e": 0.9, "hole_frohlich_coupling": 7.96, "hole_polaron_binding_meV": null, "hole_polaron_mass_m_e": null, "mean_longitudinal_polar_phonon_meV": 58}, "ground_state": {"method": "r²SCAN+rVV10", "program": "dft", "energy_above_hull_meV_per_atom": 0, "magnetic_order": "none"}, "notes_on_the_results": {"notes": ["ε∞ is 2.61 and ε₀ is 7.02, and 1/ε∞ − 1/ε₀, as a mean over directions, is 0.241. The longitudinal polar modes that screen most lie between 31 and 141 meV. One mean stands for them only roughly.", "Electrons, at Γ: the conductivity mass is 0.51, and α uses ⟨√m⟩² = 0.50. Summed over the polar modes, α is 2.77, and with a mean phonon of 58 meV the length √(ħ/2mω) is 11.5 Å. The polaron is bound by 167 meV, and its mass is 0.90.", "Holes, at the zone-boundary point k = (0, 0.5, 0): the conductivity mass is 4.1, and α uses ⟨√m⟩² = 4.1. Summed over the polar modes, α is 7.96, and with a mean phonon of 58 meV the length √(ħ/2mω) is 4.0 Å. The polaron is bound by 556 meV, and its mass is 190. With the band's anisotropy, the coupling adds to the polaron's mass, to first order, as α = 9.61 would in a round band. By direction and band, the masses run from about 2.4 to 19 or more, so one mass stands for them only roughly. The polaron's binding and mass count as no value, since so strongly coupled a carrier may well trap itself and hop, which a large polaron's model doesn't describe. Many carriers would lie further from the edge than the band was followed, so the conductivity mass and the polaron's mass are rough. At Γ the valence bands are within 0.04 eV of this edge, which a parabola with that conductivity mass wouldn't be, so the holes' values are rough.", "Each band within 0.12 eV of an edge is calculated out to 0.4 Å⁻¹ from it, and interpolated smoothly between the calculated directions. The conductivity mass is from the carriers' mean squared speed in those bands, by Boltzmann's weights. Their kT is set to two fifths of the phonons' energy, so that a parabolic band's current would be carried at that energy.", "For the coupling and the range of masses, a band is taken as a parabola in each direction, which understates α and the polaron's mass where it flattens further out. Where it doesn't reach the phonons' energy, the parabola is fitted where it comes nearest to that, and is rough. In the coupling, a split-off band counts by its Boltzmann factor at 300 K, or is left out if it's over 0.04 eV away and flat in some direction. A polaron's mass is the conductivity mass times the factor that Feynman's whole solution gives for the ellipsoid that best fits its band.", "The remaining notes are on the crystal's structure and ground state.", "Learned potentials relaxed some other structures of this formula and put them higher, and DFT didn't calculate them, so one may still be lower."]}, "run_times": {"this_property": ["r²SCAN+rVV10 finite-difference Γ-point phonons with their ground state (16 atoms, 60 k-points): 45 s on 16 vCPUs (AMD EPYC).", "r²SCAN DFPT permittivity and Born charges with their ground state (16 atoms, 60 k-points, further k-points of its own for the field's response): 9 s on 16 vCPUs (AMD EPYC).", "r²SCAN+rVV10 single point with band energies, 2 runs (16 atoms, 60 k-points, bands at 56 k-points): 6 s each on 16 vCPUs (AMD EPYC).", "Together these used 18 vCPU-minutes."]}}